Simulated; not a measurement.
{"material": "TiAl on Ge(110)", "family": "metallic compounds on silicon and germanium", "design": {"semiconductor": "Ge", "face": "(110)", "contact": "TiAl"}, "name": "TiAl on Ge(110)", "semiconductor": "Ge", "semiconductor_face": "(110)", "contact": "TiAl", "contact_structure": "L1₀", "contact_space_group": "P4/mmm", "spin": "none, so any magnetic order is left out", "terminating_element": null, "segregated_element": null, "method": "Periodic cells of alternating semiconductor and contact, each with two interfaces and its own orientation of the contact, which takes the strain. The learned potential PET-MAD chose each cell's endings and arrangement. Our DFT code then relaxed all but the semiconductor's middle in r²SCAN (PAW, 480 eV). A barrier joins r²SCAN's Fermi level to the bulk's HSE06 band edges through the electrostatic potential in that middle, with spin–orbit coupling in the valence edge. It and the interface energy are means of the cell's two interfaces. The interface energy is against the bulk semiconductor and the strained contact, whose strain energy is the learned potential's, at the chemical potentials given, which are in the middle of any range that is left free, and against the pure element for any added atoms. That with no reservoir has each cell at the potentials that favour it least, of those that the two crystals allow. A relaxation has settled once its forces are under 0.12 eV/Å and the next step promises under 0.03 eV, or once they are under 0.35 eV/Å and two steps have gained under 0.03 eV.", "check_against_measurements": {"summary": "This method failed its comparison with measurements on such contacts. Against published barriers of 12 compound contacts on Si and Ge, half of them sputtered nitrides and most with one reading, it was 0.30 eV off (root mean square). The difference between two contacts was 0.36 eV off, which is worse than the 0.26 eV of predicting none, and had the right sign in only 7 of 18 pairs that differ by 0.2 eV or more. Three of the nitrides, including the worst miss, had an amorphous layer at the interface, which the calculation lacks, but it fails without them too. SiGe and interface energies are unchecked. So these values are this method's, and aren't known to be a real contact's.", "properties": {}}, "known_limit": "In the comparison with measurements, six of the seven contacts on Ge whose electron barriers were calculated under 0.35 eV measure 0.49 to 0.60 eV. So a low calculated electron barrier on Ge, or a high one for holes, is probably not a real contact's.", "notes": ["every interface is clean and at 0 K; the search lets the outer 3 to 4 Å of each crystal mix, which for a reactive metal can take up most or all of the contact, as that may be only 11 Å thick", "the search is short and can miss the lowest arrangement, and the barriers have no image lowering or band bending", "the k-mesh is shifted to leave out the zone's centre, so states at a band's very edge aren't sampled; a negative barrier means that the Fermi level lies in the band, and its size is rough", "VASP supplied the band edges' small steps from the k-mesh to the true extrema, and the spin–orbit shift"], "caution": "Some of these results are doubtful; see the notes after them.", "electron_barrier_eV": 0.46, "hole_barrier_eV": 0.19, "hse06_band_gap_eV": 0.65, "interface_energy_J_per_m2": 0.42, "interface_energy_with_no_reservoir_J_per_m2": 0.94, "values_are": "means over the cells", "cells_without_a_result": 0, "barrier_standard_error_eV": 0.08, "barrier_standard_error_is": "from the difference between a cell's two interfaces", "chemical_potentials_against_the_elements_eV": {"Ge": 0.0, "Ti": -0.45, "Al": -0.45}, "cells": [{"contact_face": "(110)", "contact_strains_percent": [1.0, -1.3], "area_angstrom2": 45.6, "formula": "Al16Ge48Ti22", "electron_barrier_eV": 0.57, "hole_barrier_eV": 0.08, "interface_energy_J_per_m2": 0.32, "rough_electron_barriers_at_the_semiconductors_upper_and_lower_faces_from_the_field_in_its_middle_eV": [0.46, 0.69], "depth_of_the_deepest_atom_whose_bonding_differs_from_the_bulks_angstrom": 4.0, "k_mesh": [4, 4, 1], "largest_force_eV_per_angstrom": 0.112, "relaxation_settled": true, "thickest_mixed_layer_angstrom": 1.8, "contact_atoms": 38, "contact_atoms_over_3.6_angstrom_from_the_semiconductors": 20, "structure_from_the_learned_potential": {"lattice_angstrom": [[4.013, 5.676, 0.0], [-4.013, 5.676, 0.0], [1.765, -0.961, 36.314]], "species": ["Ti", "Ti", "Ti", "Ti", "Al", "Al", "Al", "Al", "Ti", "Ti", "Ti", "Ti", "Ge", "Ge", "Ge", "Ge", "Ge", "Ti", "Ge", "Ge", "Ge", "Ge", "Ge", "Ge", "Ge", "Ge", "Ge", "Ge", "Ge", "Ge", "Ge", "Ge", "Ge", "Ge", "Ge", "Ge", "Ge", "Ge", "Ge", "Ge", "Ge", "Ge", "Ge", "Ge", "Ge", "Ge", "Ge", "Ge", "Ge", "Ge", "Ge", "Ge", "Ge", "Ge", "Ge", "Ti", "Ge", "Ge", "Ge", "Ge", "Ge", "Ge", "Ti", "Ti", "Ti", "Ti", "Al", "Al", "Al", "Al", "Ti", "Ti", "Ti", "Ti", "Al", "Al", "Al", "Al", "Ti", "Ti", "Ti", "Ti", "Al", "Al", "Al", "Al"], "cartesian_positions_angstrom": [[-0.0, 1.342, -14.93], [0.0, 7.023, -14.915], [-0.001, 4.191, -14.896], [0.0, 9.866, -14.897], [-2.011, 8.438, -13.558], [2.008, 8.438, -13.558], [2.001, 5.589, -13.526], [-2.004, 5.59, -13.526], [-0.001, 1.342, -12.115], [0.0, 6.995, -12.031], [-0.0, 4.192, -12.004], [-0.0, 9.783, -12.014], [-2.031, 8.393, -10.861], [2.03, 8.393, -10.857], [2.095, 5.562, -10.811], [-2.096, 5.56, -10.812], [-0.004, 6.204, -9.468], [0.001, 1.243, -9.437], [-0.002, 10.11, -8.215], [-1.964, 8.486, -8.147], [1.963, 8.491, -8.145], [0.001, 4.226, -7.978], [-2.007, 7.095, -6.02], [2.007, 7.095, -6.02], [-4.013, 5.676, -6.02], [0.0, 5.676, -6.02], [0.0, 9.932, -4.013], [0.0, 4.257, -4.013], [-2.007, 8.514, -4.013], [-2.007, 2.838, -4.013], [-2.007, 7.095, -2.007], [2.007, 7.095, -2.007], [-4.013, 5.676, -2.007], [0.0, 5.676, -2.007], [0.0, 9.932, 0.0], [0.0, 4.257, 0.0], [-2.007, 8.514, 0.0], [-2.007, 2.838, 0.0], [-2.007, 7.095, 2.007], [2.007, 7.095, 2.007], [-4.013, 5.676, 2.007], [0.0, 5.676, 2.007], [0.0, 9.932, 4.013], [0.0, 4.257, 4.013], [-2.007, 8.514, 4.013], [-2.007, 2.838, 4.013], [-2.007, 7.095, 6.02], [2.007, 7.095, 6.02], [-4.013, 5.676, 6.02], [0.0, 5.676, 6.02], [1.989, 2.707, 8.08], [0.009, 9.782, 7.9], [2.106, 8.534, 8.072], [4.245, 5.785, 9.704], [-0.075, 4.565, 8.282], [1.873, 4.368, 10.052], [2.678, 0.798, 9.619], [1.979, 7.0, 10.043], [-0.235, 4.56, 11.66], [3.803, 4.528, 11.81], [-0.172, 1.954, 11.758], [-0.307, 7.597, 11.714], [-2.228, 6.054, 12.727], [1.788, 8.879, 12.91], [1.761, 3.269, 12.967], [1.743, 6.076, 12.817], [3.775, 4.666, 14.413], [-0.246, 4.663, 14.36], [-0.239, 1.799, 14.394], [-0.251, 7.487, 14.384], [-2.241, 6.064, 15.712], [1.77, 8.904, 15.766], [1.756, 6.07, 15.725], [1.762, 3.23, 15.778], [-0.243, 7.485, 17.166], [3.773, 4.656, 17.171], [-0.242, 1.802, 17.169], [-0.244, 4.655, 17.166], [1.766, 8.905, 18.583], [-2.247, 6.067, 18.564], [1.764, 3.229, 18.586], [1.763, 6.067, 18.57], [-0.242, 7.486, 19.982], [3.769, 4.647, 19.984], [-0.243, 1.81, 19.982], [-0.241, 4.647, 19.984]]}, "structure_relaxed_in_r2scan": {"lattice_angstrom": [[4.013, 5.676, 0.0], [-4.013, 5.676, 0.0], [1.761, -0.969, 36.3]], "species": ["Ti", "Ti", "Ti", "Ti", "Al", "Al", "Al", "Al", "Ti", "Ti", "Ti", "Ti", "Ge", "Ge", "Ge", "Ge", "Ge", "Ti", "Ge", "Ge", "Ge", "Ge", "Ge", "Ge", "Ge", "Ge", "Ge", "Ge", "Ge", "Ge", "Ge", "Ge", "Ge", "Ge", "Ge", "Ge", "Ge", "Ge", "Ge", "Ge", "Ge", "Ge", "Ge", "Ge", "Ge", "Ge", "Ge", "Ge", "Ge", "Ge", "Ge", "Ge", "Ge", "Ge", "Ge", "Ti", "Ge", "Ge", "Ge", "Ge", "Ge", "Ge", "Ti", "Ti", "Ti", "Ti", "Al", "Al", "Al", "Al", "Ti", "Ti", "Ti", "Ti", "Al", "Al", "Al", "Al", "Ti", "Ti", "Ti", "Ti", "Al", "Al", "Al", "Al"], "cartesian_positions_angstrom": [[0.002, 1.35, -14.932], [0.0, 7.028, -14.917], [-0.003, 4.197, -14.882], [0.002, 9.875, -14.887], [-2.012, 8.446, -13.545], [2.013, 8.446, -13.544], [2.006, 5.6, -13.518], [-2.006, 5.601, -13.517], [-0.0, 1.368, -12.101], [0.002, 7.02, -12.03], [-0.001, 4.189, -11.979], [0.002, 9.786, -11.997], [-2.008, 8.379, -10.854], [2.011, 8.38, -10.852], [2.102, 5.575, -10.842], [-2.1, 5.578, -10.84], [0.004, 6.16, -9.472], [0.001, 1.378, -9.454], [0.001, 10.156, -8.226], [-1.93, 8.485, -8.136], [1.93, 8.481, -8.136], [-0.0, 4.187, -7.97], [-2.007, 7.095, -6.02], [2.007, 7.095, -6.02], [-4.013, 5.676, -6.02], [0.0, 5.676, -6.02], [0.0, 9.932, -4.013], [0.0, 4.257, -4.013], [-2.007, 8.514, -4.013], [-2.007, 2.838, -4.013], [-2.007, 7.095, -2.007], [2.007, 7.095, -2.007], [-4.013, 5.676, -2.007], [0.0, 5.676, -2.007], [0.0, 9.932, 0.0], [0.0, 4.257, 0.0], [-2.007, 8.514, 0.0], [-2.007, 2.838, 0.0], [-2.007, 7.095, 2.007], [2.007, 7.095, 2.007], [-4.013, 5.676, 2.007], [0.0, 5.676, 2.007], [0.0, 9.932, 4.013], [0.0, 4.257, 4.013], [-2.007, 8.514, 4.013], [-2.007, 2.838, 4.013], [-2.007, 7.095, 6.02], [2.007, 7.095, 6.02], [-4.013, 5.676, 6.02], [0.0, 5.676, 6.02], [1.98, 2.688, 8.053], [0.017, 9.684, 7.818], [2.144, 8.531, 8.065], [4.252, 5.665, 9.59], [-0.061, 4.618, 8.316], [1.925, 4.279, 10.053], [2.595, 0.79, 9.578], [2.056, 6.908, 9.96], [-0.25, 4.616, 11.662], [3.809, 4.655, 11.835], [-0.19, 1.975, 11.751], [-0.308, 7.709, 11.668], [-2.197, 6.143, 12.697], [1.79, 8.958, 12.907], [1.74, 3.339, 12.954], [1.694, 6.171, 12.72], [3.774, 4.715, 14.402], [-0.249, 4.711, 14.351], [-0.255, 1.834, 14.365], [-0.25, 7.535, 14.347], [-2.243, 6.104, 15.684], [1.77, 8.932, 15.77], [1.743, 6.102, 15.695], [1.748, 3.259, 15.768], [-0.244, 7.499, 17.157], [3.769, 4.68, 17.166], [-0.247, 1.816, 17.156], [-0.247, 4.684, 17.16], [1.767, 8.918, 18.585], [-2.251, 6.083, 18.549], [1.755, 3.242, 18.589], [1.761, 6.079, 18.565], [-0.244, 7.492, 19.974], [3.766, 4.652, 19.974], [-0.247, 1.811, 19.974], [-0.244, 4.656, 19.974]]}}, {"contact_face": "(110)", "contact_strains_percent": [1.0, -1.3], "area_angstrom2": 68.3, "formula": "Al24Ge75Ti32", "electron_barrier_eV": 0.51, "hole_barrier_eV": 0.15, "interface_energy_J_per_m2": 0.5, "rough_electron_barriers_at_the_semiconductors_upper_and_lower_faces_from_the_field_in_its_middle_eV": [0.63, 0.38], "depth_of_the_deepest_atom_whose_bonding_differs_from_the_bulks_angstrom": 4.3, "k_mesh": [4, 4, 1], "largest_force_eV_per_angstrom": 0.091, "relaxation_settled": true, "thickest_mixed_layer_angstrom": 2.0, "contact_atoms": 56, "contact_atoms_over_3.6_angstrom_from_the_semiconductors": 30, "structure_from_the_learned_potential": {"lattice_angstrom": [[4.013, 5.676, 0.0], [-8.027, 5.676, 0.0], [1.652, -1.152, 37.67]], "species": ["Ti", "Ti", "Ti", "Ti", "Ti", "Ti", "Al", "Al", "Al", "Al", "Al", "Al", "Ti", "Ti", "Ti", "Ti", "Ti", "Ti", "Ge", "Ge", "Ge", "Ge", "Ge", "Ti", "Ge", "Ge", "Ge", "Ti", "Ge", "Ge", "Ge", "Ge", "Ge", "Ge", "Ge", "Ge", "Ge", "Ge", "Ge", "Ge", "Ge", "Ge", "Ge", "Ge", "Ge", "Ge", "Ge", "Ge", "Ge", "Ge", "Ge", "Ge", "Ge", "Ge", "Ge", "Ge", "Ge", "Ge", "Ge", "Ge", "Ge", "Ge", "Ge", "Ge", "Ge", "Ge", "Ge", "Ge", "Ge", "Ge", "Ge", "Ge", "Ge", "Ge", "Ge", "Ge", "Ge", "Ge", "Ge", "Ge", "Ge", "Ge", "Ge", "Ge", "Ge", "Ge", "Ge", "Ge", "Ge", "Ge", "Ge", "Ge", "Ge", "Ge", "Ge", "Ti", "Ti", "Ti", "Ti", "Ti", "Ti", "Al", "Al", "Al", "Al", "Al", "Al", "Ti", "Ti", "Ti", "Ti", "Ti", "Ti", "Al", "Al", "Al", "Al", "Al", "Al", "Ti", "Ti", "Ti", "Ti", "Ti", "Ti", "Al", "Al", "Al", "Al", "Al", "Al"], "cartesian_positions_angstrom": [[-3.745, 4.142, -16.004], [-2.423, 8.877, -15.981], [-1.066, 5.068, -15.969], [1.599, 6.002, -15.973], [0.271, 1.299, -15.958], [-5.095, 7.929, -15.937], [-0.432, 7.465, -14.674], [-5.738, 5.541, -14.604], [-3.081, 6.506, -14.618], [-1.73, 2.7, -14.64], [-4.442, 10.286, -14.594], [0.93, 3.639, -14.426], [-3.657, 4.106, -13.138], [-2.512, 8.914, -13.074], [-1.059, 5.1, -13.099], [1.493, 6.086, -13.108], [-5.147, 7.855, -12.986], [0.305, 1.221, -13.065], [-0.554, 7.62, -12.081], [-5.575, 5.406, -11.947], [-1.587, 2.736, -11.985], [-3.108, 6.46, -11.944], [-4.677, 10.216, -11.961], [0.851, 3.62, -11.511], [0.215, 5.865, -10.508], [-6.191, 7.196, -10.377], [-0.095, 0.086, -9.902], [-2.005, 4.474, -10.064], [-1.926, 7.049, -9.807], [-1.979, 1.639, -9.752], [-4.021, 4.59, -8.254], [-6.025, 8.433, -8.128], [0.006, 4.288, -8.126], [-4.02, 9.887, -8.001], [-1.896, 8.655, -7.96], [-2.121, 3.052, -7.76], [-2.007, 7.095, -6.02], [-6.02, 7.095, -6.02], [2.007, 7.095, -6.02], [-4.013, 5.676, -6.02], [-8.027, 5.676, -6.02], [0.0, 5.676, -6.02], [-4.013, 4.257, -4.013], [-4.013, 9.932, -4.013], [0.0, 4.257, -4.013], [-2.007, 8.514, -4.013], [-6.02, 8.514, -4.013], [-2.007, 2.838, -4.013], [-2.007, 7.095, -2.007], [-6.02, 7.095, -2.007], [2.007, 7.095, -2.007], [-4.013, 5.676, -2.007], [-8.027, 5.676, -2.007], [0.0, 5.676, -2.007], [-4.013, 4.257, 0.0], [-4.013, 9.932, 0.0], [0.0, 4.257, 0.0], [-2.007, 8.514, 0.0], [-6.02, 8.514, 0.0], [-2.007, 2.838, 0.0], [-2.007, 7.095, 2.007], [-6.02, 7.095, 2.007], [2.007, 7.095, 2.007], [-4.013, 5.676, 2.007], [-8.027, 5.676, 2.007], [0.0, 5.676, 2.007], [-4.013, 4.257, 4.013], [-4.013, 9.932, 4.013], [0.0, 4.257, 4.013], [-2.007, 8.514, 4.013], [-6.02, 8.514, 4.013], [-2.007, 2.838, 4.013], [-2.007, 7.095, 6.02], [-6.02, 7.095, 6.02], [2.007, 7.095, 6.02], [-4.013, 5.676, 6.02], [-8.027, 5.676, 6.02], [0.0, 5.676, 6.02], [-3.926, 4.163, 7.918], [-2.036, 8.6, 7.993], [1.95, 2.874, 8.014], [-4.066, 9.972, 8.067], [-0.042, 4.337, 8.18], [-2.055, 2.606, 8.196], [0.597, 6.435, 9.6], [-3.73, 5.646, 9.842], [-5.766, 6.988, 9.89], [-1.794, 7.265, 10.085], [-3.658, 11.077, 10.33], [-2.705, 9.175, 11.913], [1.269, 6.263, 11.978], [-4.05, 4.444, 11.999], [-5.442, 8.185, 12.019], [-0.169, 1.588, 12.069], [-1.388, 5.296, 12.139], [3.279, 4.872, 13.078], [-0.765, 7.718, 13.061], [0.594, 3.905, 13.169], [-2.116, 2.98, 13.175], [-6.094, 5.842, 13.237], [-3.409, 6.789, 13.209], [-2.758, 9.144, 14.651], [1.24, 6.284, 14.677], [-0.105, 1.547, 14.692], [-5.441, 8.184, 14.693], [-4.091, 4.413, 14.689], [-1.416, 5.35, 14.714], [3.249, 4.86, 16.022], [-0.76, 7.73, 16.013], [-6.11, 5.814, 16.055], [0.577, 3.917, 16.054], [-3.436, 6.785, 16.051], [-2.102, 2.974, 16.052], [-4.101, 4.405, 17.464], [-0.096, 1.55, 17.465], [-2.766, 9.132, 17.458], [-1.426, 5.354, 17.466], [1.244, 6.286, 17.452], [-5.444, 8.182, 17.472], [-6.111, 5.819, 18.879], [-2.098, 2.985, 18.866], [3.25, 4.862, 18.869], [-3.438, 6.773, 18.882], [-0.759, 7.719, 18.859], [0.577, 3.921, 18.881], [-4.101, 4.409, 20.28], [-0.094, 1.549, 20.272], [-2.764, 9.131, 20.28], [-1.428, 5.357, 20.278], [1.243, 6.291, 20.262], [-5.442, 8.175, 20.304]]}, "structure_relaxed_in_r2scan": {"lattice_angstrom": [[4.013, 5.676, 0.0], [-8.027, 5.676, 0.0], [1.629, -1.201, 37.613]], "species": ["Ti", "Ti", "Ti", "Ti", "Ti", "Ti", "Al", "Al", "Al", "Al", "Al", "Al", "Ti", "Ti", "Ti", "Ti", "Ti", "Ti", "Ge", "Ge", "Ge", "Ge", "Ge", "Ti", "Ge", "Ge", "Ge", "Ti", "Ge", "Ge", "Ge", "Ge", "Ge", "Ge", "Ge", "Ge", "Ge", "Ge", "Ge", "Ge", "Ge", "Ge", "Ge", "Ge", "Ge", "Ge", "Ge", "Ge", "Ge", "Ge", "Ge", "Ge", "Ge", "Ge", "Ge", "Ge", "Ge", "Ge", "Ge", "Ge", "Ge", "Ge", "Ge", "Ge", "Ge", "Ge", "Ge", "Ge", "Ge", "Ge", "Ge", "Ge", "Ge", "Ge", "Ge", "Ge", "Ge", "Ge", "Ge", "Ge", "Ge", "Ge", "Ge", "Ge", "Ge", "Ge", "Ge", "Ge", "Ge", "Ge", "Ge", "Ge", "Ge", "Ge", "Ge", "Ti", "Ti", "Ti", "Ti", "Ti", "Ti", "Al", "Al", "Al", "Al", "Al", "Al", "Ti", "Ti", "Ti", "Ti", "Ti", "Ti", "Al", "Al", "Al", "Al", "Al", "Al", "Ti", "Ti", "Ti", "Ti", "Ti", "Ti", "Al", "Al", "Al", "Al", "Al", "Al"], "cartesian_positions_angstrom": [[-3.708, 4.215, -15.985], [-2.396, 8.94, -15.954], [-1.033, 5.118, -15.944], [1.624, 6.034, -15.943], [0.296, 1.322, -15.92], [-5.066, 7.968, -15.892], [-0.385, 7.528, -14.657], [-5.707, 5.582, -14.564], [-3.038, 6.567, -14.593], [-1.697, 2.751, -14.619], [-4.419, 10.332, -14.55], [0.957, 3.683, -14.384], [-3.613, 4.196, -13.118], [-2.462, 8.944, -13.049], [-0.991, 5.189, -13.085], [1.539, 6.129, -13.084], [-5.112, 7.882, -12.946], [0.329, 1.285, -13.05], [-0.462, 7.697, -12.121], [-5.524, 5.419, -11.878], [-1.551, 2.778, -11.963], [-3.036, 6.528, -11.873], [-4.596, 10.234, -11.936], [0.909, 3.691, -11.504], [0.094, 5.929, -10.514], [-6.242, 7.227, -10.374], [-0.112, 0.094, -9.857], [-2.062, 4.471, -10.092], [-2.145, 6.814, -9.471], [-2.036, 1.572, -9.75], [-4.008, 4.563, -8.232], [-6.032, 8.433, -8.119], [-0.021, 4.261, -8.131], [-4.039, 9.889, -7.979], [-1.924, 8.664, -7.944], [-2.115, 3.018, -7.772], [-2.007, 7.095, -6.02], [-6.02, 7.095, -6.02], [2.007, 7.095, -6.02], [-4.013, 5.676, -6.02], [-8.027, 5.676, -6.02], [0.0, 5.676, -6.02], [-4.013, 4.257, -4.013], [-4.013, 9.932, -4.013], [0.0, 4.257, -4.013], [-2.007, 8.514, -4.013], [-6.02, 8.514, -4.013], [-2.007, 2.838, -4.013], [-2.007, 7.095, -2.007], [-6.02, 7.095, -2.007], [2.007, 7.095, -2.007], [-4.013, 5.676, -2.007], [-8.027, 5.676, -2.007], [0.0, 5.676, -2.007], [-4.013, 4.257, 0.0], [-4.013, 9.932, 0.0], [0.0, 4.257, 0.0], [-2.007, 8.514, 0.0], [-6.02, 8.514, 0.0], [-2.007, 2.838, 0.0], [-2.007, 7.095, 2.007], [-6.02, 7.095, 2.007], [2.007, 7.095, 2.007], [-4.013, 5.676, 2.007], [-8.027, 5.676, 2.007], [0.0, 5.676, 2.007], [-4.013, 4.257, 4.013], [-4.013, 9.932, 4.013], [0.0, 4.257, 4.013], [-2.007, 8.514, 4.013], [-6.02, 8.514, 4.013], [-2.007, 2.838, 4.013], [-2.007, 7.095, 6.02], [-6.02, 7.095, 6.02], [2.007, 7.095, 6.02], [-4.013, 5.676, 6.02], [-8.027, 5.676, 6.02], [0.0, 5.676, 6.02], [-3.953, 4.162, 7.91], [-2.043, 8.584, 7.999], [1.963, 2.875, 8.002], [-4.059, 9.972, 8.068], [-0.005, 4.336, 8.171], [-2.07, 2.636, 8.173], [0.593, 6.463, 9.612], [-3.754, 5.658, 9.822], [-5.769, 6.981, 9.866], [-1.806, 7.223, 10.089], [-3.646, 11.084, 10.331], [-2.712, 9.148, 11.882], [1.266, 6.256, 11.992], [-4.017, 4.422, 11.969], [-5.476, 8.19, 11.986], [-0.193, 1.582, 12.049], [-1.369, 5.298, 12.144], [3.281, 4.838, 13.04], [-0.759, 7.738, 13.041], [0.585, 3.886, 13.137], [-2.105, 2.981, 13.153], [-6.09, 5.817, 13.177], [-3.404, 6.8, 13.16], [-2.754, 9.144, 14.623], [1.229, 6.271, 14.653], [-0.107, 1.526, 14.658], [-5.445, 8.158, 14.65], [-4.08, 4.435, 14.657], [-1.411, 5.354, 14.689], [3.246, 4.84, 15.98], [-0.756, 7.743, 15.979], [-6.108, 5.813, 16.012], [0.585, 3.892, 16.024], [-3.432, 6.796, 16.017], [-2.106, 2.969, 16.019], [-4.099, 4.414, 17.429], [-0.1, 1.537, 17.435], [-2.76, 9.135, 17.424], [-1.422, 5.356, 17.431], [1.245, 6.278, 17.423], [-5.441, 8.172, 17.437], [-6.109, 5.818, 18.84], [-2.095, 2.986, 18.823], [3.255, 4.845, 18.831], [-3.436, 6.778, 18.84], [-0.752, 7.72, 18.821], [0.579, 3.911, 18.838], [-4.095, 4.411, 20.246], [-0.085, 1.542, 20.244], [-2.768, 9.126, 20.25], [-1.422, 5.365, 20.243], [1.249, 6.292, 20.229], [-5.44, 8.164, 20.286]]}}, {"contact_face": "(001)", "contact_strains_percent": [1.0, -4.8], "area_angstrom2": 45.6, "formula": "Al18Ge50Ti27", "electron_barrier_eV": 0.36, "hole_barrier_eV": 0.29, "interface_energy_J_per_m2": 0.38, "rough_electron_barriers_at_the_semiconductors_upper_and_lower_faces_from_the_field_in_its_middle_eV": [0.12, 0.59], "depth_of_the_deepest_atom_whose_bonding_differs_from_the_bulks_angstrom": 4.0, "k_mesh": [6, 4, 1], "largest_force_eV_per_angstrom": 0.086, "relaxation_settled": true, "thickest_mixed_layer_angstrom": 1.7, "contact_atoms": 45, "contact_atoms_over_3.6_angstrom_from_the_semiconductors": 30, "structure_from_the_learned_potential": {"lattice_angstrom": [[0.0, 5.676, 0.0], [-8.027, 0.0, 0.0], [1.021, 0.291, 39.589]], "species": ["Al", "Al", "Al", "Al", "Al", "Al", "Ti", "Ti", "Ti", "Ti", "Ti", "Ti", "Ge", "Ge", "Ge", "Ge", "Ge", "Ge", "Ti", "Ge", "Ge", "Ge", "Ge", "Ge", "Ge", "Ge", "Ge", "Ge", "Ge", "Ge", "Ge", "Ge", "Ge", "Ge", "Ge", "Ge", "Ge", "Ge", "Ge", "Ge", "Ge", "Ge", "Ge", "Ge", "Ge", "Ge", "Ge", "Ge", "Ge", "Ge", "Ge", "Ge", "Ge", "Ge", "Ge", "Ge", "Ge", "Ge", "Ge", "Ti", "Ti", "Ge", "Ge", "Ge", "Ge", "Ti", "Ti", "Ti", "Ti", "Ti", "Ti", "Al", "Al", "Al", "Al", "Al", "Al", "Ti", "Ti", "Ti", "Ti", "Ti", "Ti", "Al", "Al", "Al", "Al", "Al", "Al", "Ti", "Ti", "Ti", "Ti", "Ti", "Ti"], "cartesian_positions_angstrom": [[-7.376, 1.836, -14.832], [-4.696, 1.835, -14.832], [-2.022, 1.861, -14.825], [-2.022, 4.637, -14.83], [-7.376, 4.643, -14.825], [-4.695, 4.642, -14.826], [-0.7, 0.414, -12.816], [-3.346, 0.412, -12.818], [-6.038, 3.207, -12.765], [-6.037, 0.392, -12.749], [-3.352, 3.246, -12.653], [-0.695, 3.247, -12.652], [-4.642, 4.647, -10.86], [-7.435, 4.652, -10.855], [-2.02, 1.78, -10.664], [-4.666, 1.806, -10.782], [-7.399, 1.805, -10.779], [-2.026, 4.834, -10.696], [-6.029, 0.342, -9.138], [-2.011, 2.837, -8.232], [-4.063, 4.306, -8.12], [0.054, 4.291, -8.116], [-6.015, 2.766, -8.034], [-6.02, 1.419, -6.02], [-2.007, 1.419, -6.02], [-4.013, 0.0, -6.02], [0.0, 0.0, -6.02], [-4.013, 4.257, -4.013], [0.0, 4.257, -4.013], [-2.007, 2.838, -4.013], [-6.02, 2.838, -4.013], [-2.007, 1.419, -2.007], [-6.02, 1.419, -2.007], [0.0, 0.0, -2.007], [-4.013, 0.0, -2.007], [0.0, 4.257, 0.0], [-4.013, 4.257, 0.0], [-6.02, 2.838, 0.0], [-2.007, 2.838, 0.0], [-6.02, 1.419, 2.007], [-2.007, 1.419, 2.007], [-4.013, 0.0, 2.007], [0.0, 0.0, 2.007], [-4.013, 4.257, 4.013], [0.0, 4.257, 4.013], [-2.007, 2.838, 4.013], [-6.02, 2.838, 4.013], [-2.007, 1.419, 6.02], [-6.02, 1.419, 6.02], [0.0, 0.0, 6.02], [-4.013, 0.0, 6.02], [-0.015, 4.261, 8.03], [-3.996, 4.255, 8.044], [-1.991, 2.832, 8.033], [-6.036, 2.842, 8.042], [-0.076, 5.552, 10.125], [-1.932, 1.528, 10.124], [-6.032, 1.478, 10.126], [-4.02, 5.604, 10.134], [-6.225, 4.993, 12.032], [-3.817, 2.078, 12.027], [-1.196, 2.166, 12.508], [-0.818, 4.915, 12.517], [-3.678, 4.907, 12.537], [-6.359, 2.161, 12.538], [-5.016, 0.696, 14.308], [-5.018, 3.535, 14.328], [-2.357, 0.688, 14.327], [-7.677, 0.706, 14.329], [-7.67, 3.546, 14.361], [-2.366, 3.519, 14.362], [-1.002, 4.958, 16.436], [-1.004, 2.111, 16.436], [-6.348, 4.96, 16.44], [-3.685, 2.109, 16.44], [-3.678, 4.956, 16.446], [-6.354, 2.114, 16.446], [-2.339, 0.693, 18.515], [-7.693, 0.696, 18.515], [-5.016, 0.694, 18.522], [-2.339, 3.532, 18.514], [-7.692, 3.533, 18.514], [-5.016, 3.532, 18.518], [-3.677, 2.112, 20.6], [-1.002, 2.11, 20.6], [-6.353, 2.112, 20.601], [-3.677, 4.954, 20.6], [-1.002, 4.959, 20.6], [-6.353, 4.955, 20.6], [-2.342, 0.695, 22.701], [-7.688, 0.695, 22.701], [-5.015, 0.69, 22.683], [-2.338, 3.532, 22.666], [-7.693, 3.533, 22.666], [-5.015, 3.53, 22.69]]}, "structure_relaxed_in_r2scan": {"lattice_angstrom": [[0.0, 5.676, 0.0], [-8.027, 0.0, 0.0], [1.015, 0.265, 39.565]], "species": ["Al", "Al", "Al", "Al", "Al", "Al", "Ti", "Ti", "Ti", "Ti", "Ti", "Ti", "Ge", "Ge", "Ge", "Ge", "Ge", "Ge", "Ti", "Ge", "Ge", "Ge", "Ge", "Ge", "Ge", "Ge", "Ge", "Ge", "Ge", "Ge", "Ge", "Ge", "Ge", "Ge", "Ge", "Ge", "Ge", "Ge", "Ge", "Ge", "Ge", "Ge", "Ge", "Ge", "Ge", "Ge", "Ge", "Ge", "Ge", "Ge", "Ge", "Ge", "Ge", "Ge", "Ge", "Ge", "Ge", "Ge", "Ge", "Ti", "Ti", "Ge", "Ge", "Ge", "Ge", "Ti", "Ti", "Ti", "Ti", "Ti", "Ti", "Al", "Al", "Al", "Al", "Al", "Al", "Ti", "Ti", "Ti", "Ti", "Ti", "Ti", "Al", "Al", "Al", "Al", "Al", "Al", "Ti", "Ti", "Ti", "Ti", "Ti", "Ti"], "cartesian_positions_angstrom": [[-7.373, 1.851, -14.848], [-4.693, 1.85, -14.848], [-2.021, 1.894, -14.843], [-2.019, 4.675, -14.84], [-7.37, 4.676, -14.84], [-4.697, 4.673, -14.84], [-0.695, 0.469, -12.805], [-3.347, 0.465, -12.806], [-6.033, 3.204, -12.772], [-6.034, 0.382, -12.727], [-3.345, 3.295, -12.708], [-0.692, 3.302, -12.705], [-4.628, 4.654, -10.85], [-7.437, 4.661, -10.85], [-2.019, 1.864, -10.651], [-4.66, 1.816, -10.778], [-7.403, 1.814, -10.777], [-2.019, 4.837, -10.767], [-6.028, 0.314, -9.113], [-2.01, 2.855, -8.176], [-4.06, 4.288, -8.084], [0.044, 4.286, -8.084], [-6.021, 2.761, -8.05], [-6.02, 1.419, -6.02], [-2.007, 1.419, -6.02], [-4.013, 0.0, -6.02], [0.0, 0.0, -6.02], [-4.013, 4.257, -4.013], [0.0, 4.257, -4.013], [-2.007, 2.838, -4.013], [-6.02, 2.838, -4.013], [-2.007, 1.419, -2.007], [-6.02, 1.419, -2.007], [0.0, 0.0, -2.007], [-4.013, 0.0, -2.007], [0.0, 4.257, 0.0], [-4.013, 4.257, 0.0], [-6.02, 2.838, 0.0], [-2.007, 2.838, 0.0], [-6.02, 1.419, 2.007], [-2.007, 1.419, 2.007], [-4.013, 0.0, 2.007], [0.0, 0.0, 2.007], [-4.013, 4.257, 4.013], [0.0, 4.257, 4.013], [-2.007, 2.838, 4.013], [-6.02, 2.838, 4.013], [-2.007, 1.419, 6.02], [-6.02, 1.419, 6.02], [0.0, 0.0, 6.02], [-4.013, 0.0, 6.02], [-0.007, 4.252, 8.016], [-4.001, 4.256, 8.047], [-1.996, 2.84, 8.02], [-6.031, 2.835, 8.048], [-0.076, 5.553, 10.086], [-1.918, 1.528, 10.085], [-6.05, 1.47, 10.122], [-3.974, 5.619, 10.121], [-6.227, 5.086, 12.07], [-3.814, 1.982, 12.07], [-1.173, 2.139, 12.528], [-0.845, 4.938, 12.528], [-3.658, 4.848, 12.528], [-6.382, 2.22, 12.53], [-5.02, 0.697, 14.276], [-5.02, 3.535, 14.338], [-2.361, 0.646, 14.355], [-7.68, 0.751, 14.354], [-7.683, 3.592, 14.378], [-2.357, 3.481, 14.382], [-1.011, 4.96, 16.459], [-1.001, 2.111, 16.458], [-6.351, 4.974, 16.452], [-3.689, 2.097, 16.452], [-3.684, 4.942, 16.467], [-6.355, 2.127, 16.466], [-2.342, 0.691, 18.524], [-7.696, 0.707, 18.525], [-5.019, 0.696, 18.546], [-2.341, 3.528, 18.535], [-7.697, 3.542, 18.537], [-5.019, 3.534, 18.52], [-3.679, 2.114, 20.586], [-1.005, 2.112, 20.588], [-6.357, 2.119, 20.585], [-3.681, 4.95, 20.585], [-1.006, 4.96, 20.586], [-6.356, 4.955, 20.587], [-2.344, 0.699, 22.648], [-7.692, 0.703, 22.649], [-5.018, 0.692, 22.61], [-2.34, 3.538, 22.62], [-7.696, 3.54, 22.619], [-5.018, 3.527, 22.646]]}}, {"contact_face": "(001)", "contact_strains_percent": [1.0, -4.8], "area_angstrom2": 91.1, "formula": "Al37Ge100Ti49", "electron_barrier_eV": 0.41, "hole_barrier_eV": 0.25, "interface_energy_J_per_m2": 0.48, "rough_electron_barriers_at_the_semiconductors_upper_and_lower_faces_from_the_field_in_its_middle_eV": [0.3, 0.51], "k_mesh": [4, 2, 1], "largest_force_eV_per_angstrom": 0.082, "relaxation_settled": true, "thickest_mixed_layer_angstrom": 2.0, "contact_atoms": 86, "contact_atoms_over_3.6_angstrom_from_the_semiconductors": 54, "structure_from_the_learned_potential": {"lattice_angstrom": [[8.027, 0.0, 0.0], [0.0, 11.351, 0.0], [-2.046, 4.525, 39.296]], "species": ["Al", "Al", "Al", "Al", "Al", "Al", "Al", "Al", "Al", "Al", "Al", "Al", "Ti", "Ti", "Ti", "Ti", "Ti", "Ti", "Ti", "Ge", "Ti", "Ti", "Ti", "Ge", "Ge", "Ge", "Ge", "Ge", "Al", "Ge", "Ge", "Ti", "Ge", "Ge", "Ge", "Ge", "Ge", "Ge", "Ge", "Ge", "Ge", "Ge", "Ge", "Ge", "Ge", "Ge", "Ge", "Ge", "Ge", "Ge", "Ge", "Ge", "Ge", "Ge", "Ge", "Ge", "Ge", "Ge", "Ge", "Ge", "Ge", "Ge", "Ge", "Ge", "Ge", "Ge", "Ge", "Ge", "Ge", "Ge", "Ge", "Ge", "Ge", "Ge", "Ge", "Ge", "Ge", "Ge", "Ge", "Ge", "Ge", "Ge", "Ge", "Ge", "Ge", "Ge", "Ge", "Ge", "Ge", "Ge", "Ge", "Ge", "Ge", "Ge", "Ge", "Ge", "Ge", "Ge", "Ge", "Ge", "Ge", "Ge", "Ge", "Ge", "Ge", "Ge", "Ge", "Ge", "Ge", "Ge", "Ge", "Ge", "Ge", "Ge", "Ti", "Ti", "Ge", "Ge", "Ge", "Ge", "Ge", "Ge", "Ge", "Ge", "Ge", "Ge", "Ti", "Ti", "Ti", "Ti", "Ti", "Ti", "Ti", "Ti", "Ti", "Ti", "Ti", "Ti", "Al", "Al", "Al", "Al", "Al", "Al", "Al", "Al", "Al", "Al", "Al", "Al", "Ti", "Ti", "Ti", "Ti", "Ti", "Ti", "Ti", "Ti", "Ti", "Ti", "Ti", "Ti", "Al", "Al", "Al", "Al", "Al", "Al", "Al", "Al", "Al", "Al", "Al", "Al", "Ti", "Ti", "Ti", "Ti", "Ti", "Ti", "Ti", "Ti", "Ti", "Ti", "Ti", "Ti"], "cartesian_positions_angstrom": [[8.019, 7.549, -16.404], [4.014, 7.549, -16.404], [2.003, 5.676, -16.297], [6.018, 5.671, -16.301], [2.003, 9.413, -16.227], [4.01, 3.759, -16.174], [8.024, 3.759, -16.174], [6.016, 9.418, -16.252], [2.004, 1.856, -16.114], [6.017, 1.836, -16.112], [8.027, 11.293, -16.119], [4.008, 11.294, -16.119], [7.954, 5.87, -14.286], [4.08, 5.868, -14.288], [2.003, 3.937, -14.144], [6.017, 3.885, -14.152], [8.034, 9.133, -14.183], [3.997, 9.132, -14.181], [2.002, 11.261, -14.015], [2.006, 7.363, -14.045], [3.994, 1.883, -13.985], [8.038, 1.884, -13.985], [6.018, 11.214, -14.007], [6.016, 7.494, -13.953], [4.002, 10.936, -12.278], [8.031, 4.195, -12.273], [4.014, 4.193, -12.273], [8.033, 10.932, -12.272], [2.008, 9.067, -12.109], [2.002, 2.241, -12.129], [6.018, 2.176, -12.16], [6.015, 9.186, -12.032], [6.024, 7.132, -10.328], [2.01, 7.202, -10.272], [0.004, 5.658, -10.206], [4.015, 5.659, -10.208], [4.033, 11.388, -9.861], [8.009, 0.039, -9.859], [2.007, 1.427, -9.834], [6.02, 1.462, -9.835], [6.02, 8.379, -8.123], [2.007, 8.419, -8.088], [0.01, 4.352, -8.078], [4.003, 4.353, -8.08], [8.017, 9.828, -7.988], [4.024, 9.827, -7.988], [2.007, 2.941, -7.953], [6.019, 2.964, -7.953], [6.02, 7.095, -6.02], [6.02, 1.419, -6.02], [2.007, 7.095, -6.02], [2.007, 1.419, -6.02], [0.0, 0.0, -6.02], [0.0, 5.676, -6.02], [4.013, 0.0, -6.02], [4.013, 5.676, -6.02], [0.0, 9.932, -4.013], [0.0, 4.257, -4.013], [4.013, 9.932, -4.013], [4.013, 4.257, -4.013], [2.007, 2.838, -4.013], [2.007, 8.514, -4.013], [6.02, 2.838, -4.013], [6.02, 8.514, -4.013], [2.007, 1.419, -2.007], [2.007, 7.095, -2.007], [6.02, 1.419, -2.007], [6.02, 7.095, -2.007], [4.013, 5.676, -2.007], [4.013, 0.0, -2.007], [0.0, 5.676, -2.007], [0.0, 0.0, -2.007], [4.013, 4.257, 0.0], [4.013, 9.932, 0.0], [0.0, 4.257, 0.0], [0.0, 9.932, 0.0], [6.02, 8.514, 0.0], [6.02, 2.838, 0.0], [2.007, 8.514, 0.0], [2.007, 2.838, 0.0], [6.02, 7.095, 2.007], [6.02, 1.419, 2.007], [2.007, 7.095, 2.007], [2.007, 1.419, 2.007], [0.0, 0.0, 2.007], [0.0, 5.676, 2.007], [4.013, 0.0, 2.007], [4.013, 5.676, 2.007], [0.0, 9.932, 4.013], [0.0, 4.257, 4.013], [4.013, 9.932, 4.013], [4.013, 4.257, 4.013], [2.007, 2.838, 4.013], [2.007, 8.514, 4.013], [6.02, 2.838, 4.013], [6.02, 8.514, 4.013], [2.007, 1.419, 6.02], [2.007, 7.095, 6.02], [6.02, 1.419, 6.02], [6.02, 7.095, 6.02], [4.013, 5.676, 6.02], [4.013, 0.0, 6.02], [0.0, 5.676, 6.02], [0.0, 0.0, 6.02], [7.999, 9.943, 8.098], [5.994, 8.519, 8.092], [1.98, 8.52, 8.092], [3.986, 9.942, 8.099], [-0.149, 5.28, 8.429], [3.86, 5.279, 8.43], [2.501, 1.566, 8.455], [6.496, 1.577, 8.455], [1.864, 3.911, 8.658], [5.877, 3.921, 8.658], [4.014, 2.698, 10.285], [-0.004, 2.697, 10.286], [-0.038, 10.286, 10.596], [5.978, 8.201, 10.604], [1.965, 8.202, 10.604], [7.988, 6.342, 10.753], [3.972, 6.342, 10.753], [3.975, 10.284, 10.598], [5.921, 0.916, 10.834], [1.907, 0.915, 10.831], [1.992, 4.323, 11.076], [6.005, 4.325, 11.077], [-0.04, 8.313, 12.523], [5.976, 10.168, 12.502], [1.962, 10.168, 12.502], [3.972, 8.312, 12.524], [3.952, 0.726, 12.616], [5.984, 6.421, 12.643], [1.97, 6.42, 12.643], [-0.061, 0.727, 12.617], [-0.028, 4.466, 12.748], [3.984, 4.466, 12.748], [1.968, 2.548, 12.852], [5.98, 2.548, 12.852], [5.978, 8.312, 14.695], [1.965, 8.312, 14.695], [-0.044, 10.152, 14.702], [3.969, 10.152, 14.702], [-0.04, 6.433, 14.727], [3.974, 6.433, 14.728], [1.96, 0.636, 14.767], [5.973, 0.636, 14.767], [1.969, 4.528, 14.78], [5.982, 4.528, 14.78], [3.972, 2.567, 14.803], [-0.041, 2.567, 14.802], [5.982, 6.415, 16.806], [1.967, 6.415, 16.806], [-0.04, 8.28, 16.824], [5.98, 10.138, 16.834], [3.974, 8.279, 16.824], [1.965, 10.138, 16.834], [-0.041, 0.673, 16.851], [5.981, 2.596, 16.805], [3.972, 0.674, 16.854], [1.966, 2.596, 16.805], [-0.039, 4.52, 16.815], [3.975, 4.52, 16.815], [5.98, 4.509, 18.906], [1.965, 4.509, 18.906], [-0.041, 6.385, 18.919], [5.979, 8.257, 18.928], [3.972, 6.384, 18.917], [1.965, 8.257, 18.928], [-0.042, 10.135, 18.917], [5.98, 0.709, 18.896], [3.972, 10.132, 18.914], [1.963, 0.709, 18.896], [-0.041, 2.631, 18.892], [3.972, 2.633, 18.889], [5.982, 6.366, 21.044], [1.966, 6.366, 21.044], [-0.04, 8.232, 21.027], [5.977, 10.158, 21.012], [3.974, 8.226, 21.024], [1.97, 10.158, 21.012], [-0.041, 0.722, 20.898], [5.983, 2.627, 21.004], [3.972, 0.724, 20.879], [1.965, 2.627, 21.004], [-0.04, 4.519, 21.02], [3.974, 4.519, 21.013]]}, "structure_relaxed_in_r2scan": {"lattice_angstrom": [[8.027, 0.0, 0.0], [0.0, 11.351, 0.0], [-2.043, 4.526, 39.264]], "species": ["Al", "Al", "Al", "Al", "Al", "Al", "Al", "Al", "Al", "Al", "Al", "Al", "Ti", "Ti", "Ti", "Ti", "Ti", "Ti", "Ti", "Ge", "Ti", "Ti", "Ti", "Ge", "Ge", "Ge", "Ge", "Ge", "Al", "Ge", "Ge", "Ti", "Ge", "Ge", "Ge", "Ge", "Ge", "Ge", "Ge", "Ge", "Ge", "Ge", "Ge", "Ge", "Ge", "Ge", "Ge", "Ge", "Ge", "Ge", "Ge", "Ge", "Ge", "Ge", "Ge", "Ge", "Ge", "Ge", "Ge", "Ge", "Ge", "Ge", "Ge", "Ge", "Ge", "Ge", "Ge", "Ge", "Ge", "Ge", "Ge", "Ge", "Ge", "Ge", "Ge", "Ge", "Ge", "Ge", "Ge", "Ge", "Ge", "Ge", "Ge", "Ge", "Ge", "Ge", "Ge", "Ge", "Ge", "Ge", "Ge", "Ge", "Ge", "Ge", "Ge", "Ge", "Ge", "Ge", "Ge", "Ge", "Ge", "Ge", "Ge", "Ge", "Ge", "Ge", "Ge", "Ge", "Ge", "Ge", "Ge", "Ge", "Ge", "Ge", "Ti", "Ti", "Ge", "Ge", "Ge", "Ge", "Ge", "Ge", "Ge", "Ge", "Ge", "Ge", "Ti", "Ti", "Ti", "Ti", "Ti", "Ti", "Ti", "Ti", "Ti", "Ti", "Ti", "Ti", "Al", "Al", "Al", "Al", "Al", "Al", "Al", "Al", "Al", "Al", "Al", "Al", "Ti", "Ti", "Ti", "Ti", "Ti", "Ti", "Ti", "Ti", "Ti", "Ti", "Ti", "Ti", "Al", "Al", "Al", "Al", "Al", "Al", "Al", "Al", "Al", "Al", "Al", "Al", "Ti", "Ti", "Ti", "Ti", "Ti", "Ti", "Ti", "Ti", "Ti", "Ti", "Ti", "Ti"], "cartesian_positions_angstrom": [[8.012, 7.538, -16.375], [4.023, 7.538, -16.375], [2.005, 5.65, -16.286], [6.019, 5.647, -16.277], [2.005, 9.421, -16.203], [4.009, 3.739, -16.162], [8.028, 3.739, -16.162], [6.018, 9.434, -16.224], [2.005, 1.845, -16.123], [6.018, 1.828, -16.12], [8.028, 11.315, -16.118], [4.009, 11.315, -16.118], [7.966, 5.823, -14.26], [4.07, 5.822, -14.26], [2.006, 3.907, -14.131], [6.02, 3.834, -14.15], [8.054, 9.172, -14.218], [3.982, 9.172, -14.218], [2.005, 11.33, -13.982], [2.005, 7.376, -14.116], [3.985, 1.879, -13.974], [8.052, 1.879, -13.974], [6.019, 11.307, -13.998], [6.018, 7.506, -14.081], [4.008, 10.898, -12.264], [8.021, 4.161, -12.243], [4.016, 4.16, -12.243], [8.03, 10.897, -12.264], [2.006, 9.028, -12.129], [2.005, 2.25, -12.095], [6.018, 2.19, -12.125], [6.019, 9.176, -12.091], [6.02, 7.15, -10.324], [2.006, 7.197, -10.28], [-0.002, 5.674, -10.193], [4.015, 5.675, -10.193], [4.03, 11.369, -9.847], [8.009, 0.018, -9.847], [2.006, 1.407, -9.814], [6.019, 1.431, -9.814], [6.02, 8.373, -8.111], [2.006, 8.407, -8.089], [0.01, 4.354, -8.077], [4.002, 4.354, -8.077], [8.016, 9.812, -7.976], [4.023, 9.812, -7.976], [2.006, 2.942, -7.954], [6.02, 2.965, -7.96], [6.02, 7.095, -6.02], [6.02, 1.419, -6.02], [2.007, 7.095, -6.02], [2.007, 1.419, -6.02], [0.0, 0.0, -6.02], [0.0, 5.676, -6.02], [4.013, 0.0, -6.02], [4.013, 5.676, -6.02], [0.0, 9.932, -4.013], [0.0, 4.257, -4.013], [4.013, 9.932, -4.013], [4.013, 4.257, -4.013], [2.007, 2.838, -4.013], [2.007, 8.514, -4.013], [6.02, 2.838, -4.013], [6.02, 8.514, -4.013], [2.007, 1.419, -2.007], [2.007, 7.095, -2.007], [6.02, 1.419, -2.007], [6.02, 7.095, -2.007], [4.013, 5.676, -2.007], [4.013, 0.0, -2.007], [0.0, 5.676, -2.007], [0.0, 0.0, -2.007], [4.013, 4.257, 0.0], [4.013, 9.932, 0.0], [0.0, 4.257, 0.0], [0.0, 9.932, 0.0], [6.02, 8.514, 0.0], [6.02, 2.838, 0.0], [2.007, 8.514, 0.0], [2.007, 2.838, 0.0], [6.02, 7.095, 2.007], [6.02, 1.419, 2.007], [2.007, 7.095, 2.007], [2.007, 1.419, 2.007], [0.0, 0.0, 2.007], [0.0, 5.676, 2.007], [4.013, 0.0, 2.007], [4.013, 5.676, 2.007], [0.0, 9.932, 4.013], [0.0, 4.257, 4.013], [4.013, 9.932, 4.013], [4.013, 4.257, 4.013], [2.007, 2.838, 4.013], [2.007, 8.514, 4.013], [6.02, 2.838, 4.013], [6.02, 8.514, 4.013], [2.007, 1.419, 6.02], [2.007, 7.095, 6.02], [6.02, 1.419, 6.02], [6.02, 7.095, 6.02], [4.013, 5.676, 6.02], [4.013, 0.0, 6.02], [0.0, 5.676, 6.02], [0.0, 0.0, 6.02], [8.003, 9.923, 8.055], [6.0, 8.509, 8.063], [1.987, 8.51, 8.063], [3.99, 9.923, 8.055], [-0.174, 5.333, 8.45], [3.838, 5.333, 8.45], [2.438, 1.665, 8.442], [6.452, 1.666, 8.442], [1.854, 3.974, 8.654], [5.868, 3.975, 8.654], [4.048, 2.691, 10.285], [0.033, 2.69, 10.285], [-0.041, 10.287, 10.547], [5.984, 8.209, 10.581], [1.971, 8.208, 10.581], [7.989, 6.34, 10.791], [3.974, 6.339, 10.791], [3.973, 10.287, 10.547], [5.955, 0.896, 10.802], [1.943, 0.896, 10.803], [2.011, 4.305, 11.09], [6.026, 4.305, 11.091], [-0.038, 8.353, 12.481], [5.979, 10.163, 12.48], [1.966, 10.164, 12.48], [3.975, 8.353, 12.48], [3.965, 0.676, 12.576], [5.98, 6.449, 12.625], [1.965, 6.448, 12.626], [-0.048, 0.676, 12.576], [-0.022, 4.466, 12.747], [3.992, 4.468, 12.745], [1.976, 2.503, 12.833], [5.989, 2.502, 12.833], [5.983, 8.313, 14.709], [1.969, 8.313, 14.709], [-0.041, 10.145, 14.719], [3.972, 10.145, 14.72], [-0.036, 6.447, 14.72], [3.977, 6.447, 14.72], [1.965, 0.618, 14.774], [5.978, 0.618, 14.774], [1.976, 4.53, 14.767], [5.988, 4.53, 14.767], [3.978, 2.528, 14.779], [-0.036, 2.527, 14.779], [5.984, 6.419, 16.811], [1.97, 6.419, 16.811], [-0.039, 8.279, 16.848], [5.981, 10.134, 16.842], [3.975, 8.279, 16.846], [1.967, 10.135, 16.842], [-0.038, 0.666, 16.9], [5.984, 2.583, 16.76], [3.975, 0.666, 16.901], [1.97, 2.583, 16.76], [-0.038, 4.508, 16.794], [3.976, 4.508, 16.8], [5.984, 4.489, 18.884], [1.967, 4.488, 18.884], [-0.038, 6.369, 18.905], [5.982, 8.256, 18.93], [3.976, 6.372, 18.904], [1.969, 8.256, 18.93], [-0.039, 10.124, 18.928], [5.983, 0.713, 18.906], [3.974, 10.124, 18.928], [1.967, 0.713, 18.906], [-0.039, 2.637, 18.887], [3.974, 2.636, 18.881], [5.983, 6.35, 21.006], [1.967, 6.35, 21.006], [-0.038, 8.216, 21.013], [5.977, 10.148, 21.033], [3.975, 8.211, 21.015], [1.973, 10.147, 21.033], [-0.039, 0.721, 20.866], [5.983, 2.634, 21.044], [3.974, 0.731, 20.855], [1.966, 2.634, 21.045], [-0.037, 4.513, 21.001], [3.976, 4.514, 20.981]]}}], "notes_on_the_results": {"notes": ["at electron barriers under 0.28 eV the Fermi level is inside r²SCAN's own conduction band, whose electrons may hold the barrier up", "at hole barriers under 0.02 eV the Fermi level is inside r²SCAN's own valence band, whose holes may hold the barrier up", "in all of its cells the two crystals have mixed, so the interface isn't abrupt: the barrier there is that of the mixed layer found, and not of the contact's own crystal and face, and the interface energy includes the heat of that reaction, as far as this thin cell and short search let it go", "the search could add or remove atoms at the chemical potentials given, as if from a reservoir, and the interface energy includes what that gained; had the two crystals been their only source, with pure elements left over, the same cells would give 0.94 J/m², or less if those elements reacted in turn"]}, "run_times": ["structure search with the learned potential PET-MAD, 4 runs (86 to 186 atoms): 534 to 1,014 s each on 16 vCPUs (AMD EPYC).", "r²SCAN relaxation in our DFT code, 4 runs (86 to 186 atoms): 44 to 363 s each on 16 vCPUs (AMD EPYC, Intel Xeon).", "r²SCAN single point in our DFT code (86 atoms): 342 s on 16 vCPUs (AMD EPYC).", "r²SCAN single point in our DFT code, 2 runs (95 to 131 atoms): 184 to 242 s each on 16 vCPUs (AMD EPYC, Intel Xeon).", "r²SCAN single point in our DFT code (186 atoms): 105 s on 60 vCPUs (AMD EPYC)."]}